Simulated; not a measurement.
{"formula": "Sr2Pt4In3Bi", "space_group": "P-4m2", "property": "orbital make-up of the electronic states", "method": {"name": "r²SCAN, with Löwdin's projections of the states", "program": "our DFT code", "known_error": "In our tests on 61 crystals, our DFT code and VASP agreed within 0.05 eV on a centre and 1 point on a share nine times in ten, but another choice of orbitals often changes a share by 10 to 60% of itself, and typically moves a centre by 0.1 eV, or by 0.3 for an early metal's d and 0.7 for a metal's p."}, "notes": ["Our DFT code projects the states on free atoms' orbitals, made orthogonal by Löwdin's method, and our own script averages over energy, so counts and shares are approximate.", "A shell's centre is the mean energy of the middle 80% of its filled states, over all its element's atoms, and its marks are the means around their 10% and 90% points. Its count includes its share of the bonds, so a formally empty shell has one too.", "Energies are from the Fermi level, and states are counted down to −12 eV, or −17 for In 5s, In 5p, Bi 6s and Bi 6p. A shell may have gaps between its marks, so its centre is a mean and needn't be a level. Weight in a distant band can pull a mark far out, and the centre too.", "Densities of states are of both spins, and are converged to about 5%, except beside narrow peaks and in dips. Those at the Fermi level are averaged over about 0.1 eV, so beside a steep edge they take in its tail.", "The rest of the states lies in shells that aren't named, such as most elements' outer s, or in no orbital, as between the atoms. Most metals' empty p shells aren't projected on, so their neighbours' counts and shares take in part of that weight.", "The empty d shell of Sr is projected on for the shares, and not for the counts.", "The d shell of Sr is wide enough to take in part of the neighbours' states, so its weight at the Fermi level can be too high.", "These states are calculated without spin–orbit coupling, which would split Bi 6p, In 5p and Pt 5d."], "values": {"filled_shells": {"Pt 5d": {"electrons_per_atom": 9.2, "centre_eV": -3.06, "lower_mark_eV": -4.4, "upper_mark_eV": -1.8}, "In 5s": {"electrons_per_atom": 1.4, "centre_eV": -5.85, "lower_mark_eV": -7.7, "upper_mark_eV": -1.2}, "In 5p": {"electrons_per_atom": 2.2, "centre_eV": -3.03, "lower_mark_eV": -5.9, "upper_mark_eV": -0.5}, "Bi 6s": {"electrons_per_atom": 1.7, "centre_eV": -11.39, "lower_mark_eV": -12.2, "upper_mark_eV": -4.4}, "Bi 6p": {"electrons_per_atom": 3.4, "centre_eV": -3.56, "lower_mark_eV": -6.5, "upper_mark_eV": -0.6}}, "states_at_the_fermi_level_per_eV_per_atom": 0.38, "mean_states_per_eV_per_atom_in_ranges_from_the_fermi_level": {"−1.5 to 0 eV": 0.42, "−0.3 to 0 eV": 0.39, "0 to 0.3 eV": 0.38, "0 to 1.5 eV": 0.43}, "shares_at_the_fermi_level_percent": {"In 5p": 30, "Pt 5d": 25, "Sr 4d": 15, "Bi 6p": 11, "In 5s": 7, "Bi 6s": 1, "the rest": 11}, "states_at_the_fermi_level_per_eV_per_atom_of_its_element": {"Sr 4d": 0.29, "Pt 5d": 0.24, "In 5s": 0.084, "In 5p": 0.39, "Bi 6s": 0.048, "Bi 6p": 0.41}}, "structure": {"cell": {"a": 4.781, "c": 10.499}, "sites": [["Sr", "2g", 0, 0.5, 0.2327], ["Pt", "1a", 0, 0, 0], ["Pt", "1b", 0.5, 0.5, 0], ["Pt", "2g", 0, 0.5, 0.6306], ["In", "1c", 0.5, 0.5, 0.5], ["In", "2g", 0, 0.5, 0.8824], ["Bi", "1d", 0, 0, 0.5]], "relaxed_in": "r²SCAN", "starting_structure": "a calculated one from the Alexandria database"}, "ground_state": {"method": "r²SCAN", "program": "our DFT code", "energy_above_hull_meV_per_atom": 60, "magnetic_order": "none"}, "notes_on_the_results": {"notes": ["Within 1.5 eV of the Fermi level the density of states, per eV and atom and averaged over about 0.1 eV, is highest (0.57) at +1.05 eV. Within 1.5 eV of the Fermi level it is lowest (0.25) at −1.25 eV."]}, "run_times": {"this_property": ["Our DFT code, r²SCAN single point with density of states, 2 runs (10 atoms, 256 k-points, 1,372-point k-mesh for the density of states): 41 to 44 s each on 16 vCPUs (AMD EPYC).", "Of these, the runs added for the analysis of the shells (methods run: r²SCAN) used 12 vCPU-minutes.", "Of these, the runs added for the analysis of the Fermi level (methods run: r²SCAN) used 11 vCPU-minutes.", "A calculation may also rest on runs that weren't added for it."]}}